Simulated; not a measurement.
{"formula": "HfCu2Zn10", "space_group": "Fmmm", "property": "plasma frequency and Fermi velocity", "method": {"name": "r²SCAN", "program": "The DFT code and BoltzTraP2 26.3.1", "known_error": "In our tests on 28 metals, its plasma frequencies missed the measured ones by 13% in the median and were mostly too high, most of all in the magnets Fe and FeSn, at 1.7 and 2.6 times the measured."}, "notes": ["BoltzTraP2 interpolated the bands from 1323 irreducible k-points. The sums over the Fermi surface are at 300 K, without spin–orbit coupling. The plasma frequency is Drude's, unscreened. All electrons are taken to have one mean free path λ, which isn't calculated. Correlations that make electrons heavier are left out."], "values": {"plasma_frequency_eV": 5.18, "rms_fermi_velocity_1e5_m_per_s": 7.92, "resistivity_times_mean_free_path_1e-16_ohm_m2": 15.4, "lowest_plasma_frequency_eV": 4.66, "highest_plasma_frequency_eV": 6.05, "resistivity_times_mean_free_path_along_best_axis_1e-16_ohm_m2": 11.8, "resistivity_times_mean_free_path_along_worst_axis_1e-16_ohm_m2": 18.3}, "structure": {"cell": {"a": 4.977, "b": 12.082, "c": 12.136}, "sites": [["Hf", "4a", 0, 0, 0], ["Cu", "8e", 0.25, 0.25, 0], ["Zn", "8d", 0.25, 0, 0.25], ["Zn", "16m", 0, 0.1081, 0.3954], ["Zn", "16m", 0, 0.1774, 0.1703]], "relaxed_in": "r²SCAN", "starting_structure": "a calculated one from the Alexandria database"}, "ground_state": {"method": "r²SCAN", "program": "dft", "energy_above_hull_meV_per_atom": 6, "magnetic_order": "none"}, "notes_on_the_results": {"notes": ["The plasma frequency is 6.05 eV along a, 4.71 along b and 4.66 along c, with a root mean square of 5.18. On their own k-mesh, these sums have 0.23 states per eV and atom at the Fermi level.", "The resistivity times λ is 11.8 × 10⁻¹⁶ Ω m² along a, 18.0 along b and 18.3 along c, with a harmonic mean of 15.4."]}, "run_times": {"this_property": ["r²SCAN single point with band energies, 7 runs (13 atoms, 256 k-points): from 12 s (bands at 82 k-points) to 43 s (bands at 1,323 k-points) on 16 vCPUs (AMD EPYC), summing to 2.8 min.", "BoltzTraP2, band interpolation and Boltzmann transport, 4 runs (13 atoms, 6 bands): from 11 s (82 irreducible k-points) to 17 s (1,323 irreducible k-points) on 4 vCPUs (AMD EPYC), summing to 50 s.", "Together these used 48 vCPU-minutes."]}}